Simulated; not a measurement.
{"formula": "Mg2RhIr5B2", "space_group": "P4/mbm", "property": "orbital make-up of the electronic states", "method": {"name": "r²SCAN, with Löwdin's projections of the states", "program": "our DFT code", "known_error": "In our tests on 61 crystals, our DFT code and VASP agreed within 0.05 eV on a centre and 1 point on a share nine times in ten, but another choice of orbitals often changes a share by 10 to 60% of itself, and typically moves a centre by 0.1 eV, or by 0.3 for an early metal's d and 0.7 for a metal's p."}, "notes": ["Our DFT code projects the states on free atoms' orbitals, made orthogonal by Löwdin's method, and our own script averages over energy, so counts and shares are approximate.", "A shell's centre is the mean energy of the middle 80% of its filled states, over all its element's atoms, and its marks are the means around their 10% and 90% points. Its count includes its share of the bonds, so a formally empty shell has one too.", "Energies are from the Fermi level, and states are counted down to −12 eV, or −17 for B 2p. A shell may have gaps between its marks, so its centre is a mean and needn't be a level. Weight in a distant band can pull a mark far out, and the centre too.", "Densities of states are of both spins, and are converged to about 5%, except beside narrow peaks and in dips. Those at the Fermi level are averaged over about 0.1 eV, so beside a steep edge they take in its tail.", "The rest of the states lies in shells that aren't named, such as most elements' outer s, or in no orbital, as between the atoms. Most metals' empty p shells aren't projected on, so their neighbours' counts and shares take in part of that weight.", "These states are calculated without spin–orbit coupling, which would split Ir 5d.", "The remaining notes are on the crystal's structure and ground state.", "The magnetic orders were compared without spin–orbit coupling, which is strong on Rh, and can change which is lowest.", "r²SCAN can give a metal moments that are too large, or that the real one lacks, and can choose the wrong order."], "caution": "The crystal's structure or ground state is in some doubt; see the notes after the results.", "structure": {"cell": {"a": 9.536, "c": 2.904}, "sites": [["Mg", "4g", 0.1776, 0.6776, 0], ["Rh", "2a", 0, 0, 0], ["Ir", "2c", 0, 0.5, 0.5], ["Ir", "8j", 0.072, 0.2212, 0.5], ["B", "4g", 0.3766, 0.8766, 0]], "relaxed_in": "r²SCAN", "starting_structure": "a calculated one from the Alexandria database"}, "values": {"filled_shells": {"Rh 4d": {"electrons_per_atom": 8.1, "centre_eV": -3.17, "lower_mark_eV": -5.5, "upper_mark_eV": -0.6}, "Ir 5d": {"electrons_per_atom": 8.0, "centre_eV": -3.42, "lower_mark_eV": -6.5, "upper_mark_eV": -1.0}, "B 2p": {"electrons_per_atom": 2.6, "centre_eV": -5.55, "lower_mark_eV": -8.0, "upper_mark_eV": -1.8}}, "states_at_the_fermi_level_per_eV_per_atom": 0.53, "mean_states_per_eV_per_atom_in_ranges_from_the_fermi_level": {"−1.5 to 0 eV": 0.69, "−0.3 to 0 eV": 0.46, "0 to 0.3 eV": 0.63, "0 to 1.5 eV": 0.42}, "shares_at_the_fermi_level_percent": {"Ir 5d": 52, "Rh 4d": 30, "B 2p": 6, "the rest": 12}, "states_at_the_fermi_level_per_eV_per_atom_of_its_element": {"Rh 4d": 1.57, "Ir 5d": 0.55, "B 2p": 0.16}}, "ground_state": {"method": "r²SCAN", "program": "our DFT code", "energy_above_hull_meV_per_atom": 51, "magnetic_order": "antiferromagnetic", "kind_of_order_is_decided_in_this_method": false}, "notes_on_the_results": {"notes": ["Within 1.5 eV of the Fermi level the density of states, per eV and atom and averaged over about 0.1 eV, is highest (0.94) at −1.05 eV. Within 1.5 eV of the Fermi level it is lowest (0.31) at +1.05 eV.", "The remaining notes are on the crystal's structure and ground state.", "The magnetic order is undecided, since the lowest states are too close to rank with confidence."]}, "run_times": {"this_property": ["Our DFT code, r²SCAN single point with density of states, 3 runs (20 atoms, 1,127-point k-mesh for the density of states, spin-polarised): from 2.8 min (192 k-points) to 4.9 min (648 k-points) on 16 vCPUs (Intel Xeon), summing to 11 min."]}}